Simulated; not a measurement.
{"series": "Capture at the levels of N_O–v_O in α-Al₂O₃", "what_changes": "the charge", "about": "These values are gathered from the members' own records, and the series may have further members that aren't given here. A pair of members is compared in the methods that have both. The methods disagree on it if two put it in opposite orders, each by more than any stated margin, and it's otherwise too close to tell if one is within that margin. Signs are counted likewise. A percentage is null where the mean size is within the margin. Agreement between methods doesn't show that they're right.", "quantities": [{"quantity": "the level above the valence band, in eV", "methods_and_checks": ["DFT, in supercells of 120 to 224 sites, with the screened hybrid HSE06, r²SCAN with 1/ε∞ of exact exchange (DD-r²SCAN), the middle-range hybrid HISS and plain r²SCAN. Each has its own band edges and its own curves, along the line between the two charges' minima. A small v is a vacancy. HSE06's levels passed their lab check, missing 55 measured ones, mostly in Si, Ge and GaN, by 0.13 eV on average (10% of the gap), while HISS's and r²SCAN's failed it. HSE06's differences within a host missed by 0.14 eV, nearly their own mean size, its only three in oxides were about 0.4 eV too shallow, and no gate oxide or silicon nitride was checked."], "members": [{"member": "(+1/0)", "HSE06": 4.1, "DD-r²SCAN": 5.17, "HISS": 4.81, "r²SCAN": 3.24}, {"member": "(0/-1)", "HSE06": 4.65, "DD-r²SCAN": 5.9, "HISS": 5.42, "r²SCAN": 3.93}], "agreement": {"margin": 0.03, "all methods": {"on_each_member's_sign": {"agree": 2, "disagree": 0}, "on_each_pair's_order": {"disagree": 0}}, "DD-r²SCAN against HSE06": {"on_each_member's_sign": {"agree": 2, "disagree": 0}, "on_each_pair's_order": {"disagree": 0}, "mean_difference": 1.16, "mean_absolute_difference_as_percent_of_the_mean_size": 26.5, "mean_absolute_difference_in_changes_between_members_as_percent_of_their_mean_size": 32.7}, "HISS against HSE06": {"on_each_member's_sign": {"agree": 2, "disagree": 0}, "on_each_pair's_order": {"disagree": 0}, "mean_difference": 0.74, "mean_absolute_difference_as_percent_of_the_mean_size": 16.9, "mean_absolute_difference_in_changes_between_members_as_percent_of_their_mean_size": 10.9}, "r²SCAN against HSE06": {"on_each_member's_sign": {"agree": 2, "disagree": 0}, "on_each_pair's_order": {"disagree": 0}, "mean_difference": -0.79, "mean_absolute_difference_as_percent_of_the_mean_size": 18.1, "mean_absolute_difference_in_changes_between_members_as_percent_of_their_mean_size": 25.5}}}, {"quantity": "the mean of the two charges' relaxation energies, in eV", "methods_and_checks": ["DFT, in supercells of 120 to 224 sites, with the screened hybrid HSE06, r²SCAN with 1/ε∞ of exact exchange (DD-r²SCAN), the middle-range hybrid HISS and plain r²SCAN. Each has its own band edges and its own curves, along the line between the two charges' minima. A small v is a vacancy. These missed their lab check: 20 in HSE06, mostly in GaN, were too large by 0.17 eV on average (53% of their mean), as an offset and not a factor, though changes within a host were good to 28%."], "members": [{"member": "(+1/0)", "HSE06": 1.51, "DD-r²SCAN": 1.59, "HISS": 1.61, "r²SCAN": 1.48}, {"member": "(0/-1)", "DD-r²SCAN": 1.68, "HISS": 1.72, "r²SCAN": 1.58}]}, {"quantity": "the classical barrier to capturing an electron, in eV, where the level is in the gap and the curves give one under 2.5", "methods_and_checks": ["DFT, in supercells of 120 to 224 sites, with the screened hybrid HSE06, r²SCAN with 1/ε∞ of exact exchange (DD-r²SCAN), the middle-range hybrid HISS and plain r²SCAN. Each has its own band edges and its own curves, along the line between the two charges' minima. A small v is a vacancy. These missed their lab check: half of 16 in HSE06 were 0.12 to 2.3 eV where the measured activation energy is under 0.09, so a high one doesn't show that the real capture is slow."], "members": [{"member": "(+1/0)", "note": "HSE06's and r²SCAN's rest on an extended curve."}, {"member": "(0/-1)"}]}, {"quantity": "the classical barrier to capturing a hole, in eV, where the level is in the gap and the curves give one under 2.5", "methods_and_checks": ["DFT, in supercells of 120 to 224 sites, with the screened hybrid HSE06, r²SCAN with 1/ε∞ of exact exchange (DD-r²SCAN), the middle-range hybrid HISS and plain r²SCAN. Each has its own band edges and its own curves, along the line between the two charges' minima. A small v is a vacancy. These missed their lab check: half of 16 in HSE06 were 0.12 to 2.3 eV where the measured activation energy is under 0.09, so a high one doesn't show that the real capture is slow."], "members": [{"member": "(+1/0)"}, {"member": "(0/-1)", "note": "HSE06's and HISS's rest on an extended curve."}]}]}